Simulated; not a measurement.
{"formula": "BaAgP3O9", "space_group": "P2_12_12_1", "property": "point defect", "of": {"defect": "interstitial Ba"}, "method": {"name": "r²SCAN supercell at one k-point, searched from several starting structures in PBEsol, relaxed in VASP, given its energies by single points in our DFT code, corrected for its size, and set against HSE06's band edges", "program": "VASP 6.6.1 for the supercells' structures, with our DFT code for their energies, our DFT code for the band edges and the permittivity, and pydefect 0.10.1 for the correction", "known_error": "This sort of defect wasn't checked systematically, but donors' levels deeper than 0.1 eV were 0.4 eV from measured ones on average, and anion vacancies' 0.6 eV; formation energies were 0.5 eV off for Schottky and Frenkel pairs, nearly all in halides, and a like calculation of neutral oxygen vacancies was 0.8 eV off. All those tests but the oxygen vacancies' had VASP's energies for the supercells, and not our DFT code's. The cells weren't relaxed again in our DFT code, which would usually change the energies only slightly. A capture's relaxation and emission peak are more sensitive to that."}, "notes": ["Charges from +2 to 0 were calculated, in a supercell of 112 atoms whose images lie 11.8 Å apart. There, at one mean-value k-point, away from Γ, VASP relaxed seven defect structures with PBEsol, and then, with r²SCAN, the best at each charge that the defect held. A relaxation stops, often at its first step in the second functional, once it is predicted to gain under 4 meV more in the first or 8 meV in the second, and that gain is counted. One that runs out of steps may have up to 50 meV left. The size correction (after Kumagai and Oba) uses a static permittivity of 6.3 to 7.2 by axis.", "The remaining notes are on the crystal's structure and ground state.", "r²SCAN puts Cu's and Ag's filled d levels too high, so such a compound's gap is typically 0.8 to 1.5 eV too narrow, and can close."], "caution": "Some of these results are doubtful; see the notes after them.", "structure": {"cell": {"a": 5.91, "b": 11.113, "c": 12.358}, "sites": [["Ag", "4a", 0.1029, 0.0166, 0.3665], ["Ba", "4a", 0.0958, 0.3904, 0.4187], ["P", "4a", 0.0896, 0.2956, 0.6854], ["P", "4a", 0.1055, 0.6537, 0.6432], ["P", "4a", 0.1113, 0.9138, 0.6317], ["O", "4a", -0.0075, 0.0627, 0.9308], ["O", "4a", 0.0139, 1.001, 0.5526], ["O", "4a", 0.0837, 0.1797, 0.763], ["O", "4a", 0.0766, 0.4021, 0.7732], ["O", "4a", 0.1062, 0.7815, 0.5806], ["O", "4a", 0.1154, 0.7979, 0.886], ["O", "4a", 0.1633, 0.0587, 0.1796], ["O", "4a", 0.1733, 0.3673, 0.1978], ["O", "4a", 0.1886, 0.6994, 0.1287]], "relaxed_in": "r²SCAN", "starting_structure": "a measured one from the Crystallography Open Database"}, "values": {"host_band_gap_eV": 5.13, "stable_charges": [2, 1, 0], "further_charges_may_be_stable": true, "transition_levels": [{"charges": "+2/+1", "above_valence_band_eV": 3.31, "below_conduction_band_eV": 1.82}, {"charges": "+1/0", "above_valence_band_eV": 3.58, "below_conduction_band_eV": 1.55}], "formation_energy_with_fermi_level_at_valence_band_top_eV": {"+2": -0.7, "+1": 2.61, "0": 6.19}, "formation_energy_with_fermi_level_in_mid_gap_eV": 4.43, "growth_for_these_energies": {"favours_the_defect": "most", "chemical_potentials_from_elements_at_0_K_eV": {"Ba": -7.54}, "in_equilibrium_with": ["elemental Ag", "solid BaP₂O₆ from the Materials Project"]}, "opposite_growth": {"chemical_potentials_from_elements_at_0_K_eV": {"Ba": -8.5}, "in_equilibrium_with": ["O₂ gas at 1000 K and 1 bar", "solid AgPO₃ from the Materials Project", "solid Ba₂P₆O₁₇ from the Materials Project"], "adds_to_formation_energy_eV": 0.95}, "unpaired_electrons": {"+2": 0, "+1": 1, "0": 0}, "capture_of_a_carrier": {"charge_before": 1, "captures": "hole", "zero_phonon_line_eV": 3.31, "relaxation_energy_eV": 1.16, "mean_phonon_energy_meV": 53, "huang_rhys_factor": null, "classical_barrier_to_nonradiative_capture_eV": 0.99, "emission_peak_if_radiative_eV": 2.15, "emission_width_at_300_K_eV": 0.66}}, "ground_state": {"method": "r²SCAN", "program": "our DFT code", "energy_above_hull_meV_per_atom": 0, "magnetic_order": "none"}, "notes_on_the_results": {"notes": ["Aligned by the mean electrostatic potential, HSE06's valence-band top lies 1.03 eV below r²SCAN's, and its conduction-band bottom 0.46 eV above r²SCAN's, whose gap is 3.65 eV with the supercell's settings. Unless it is said below, a deep level stays put while those edges move, so its depth changes by that edge's shift.", "The formation energies and levels are from single points in our DFT code with r²SCAN, at the same k-point, on the structures that VASP relaxed: the perfect cell's and the defect's at charges of +2, +1 and 0. The elements' energies are our DFT code's too, as the chemical potentials are. The structures, the spins, the orbitals that decide which states count and the relaxation that follows a capture are VASP's. So are r²SCAN's own gap and band edges above, and the energy by which the perfect crystal traps a carrier, which therefore compares only roughly with the energies here.", "At a charge of +2, it has 7 O at 2.58 to 3.04 Å, and one Ag atom has moved 3.5 Å away from it. At a charge of +1, with one unpaired electron and 61% of the atoms' spin on one Ag, it has 7 O at 2.60 to 3.08 Å, and one Ag atom has moved 3.5 Å away from it. At a charge of 0, it has 7 O at 2.61 to 3.11 Å, and one Ag atom has moved 3.6 Å away from it.", "From its element at 0 K, whatever else that would form, it costs 7.54 eV less.", "At a charge of +1 the defect can capture a hole from the valence-band top, which frees 3.31 eV. The atoms then move, by 6.7 amu^½ Å in mass-weighted distance, and give 1.16 eV to phonons, so the emission peaks at 2.15 eV. Of that relaxation, 0.35 eV is the correction for the cell's size, mostly for the ions' polarisation beyond it. The motion and its forces are only those within the cell. By the forces that set off that motion, the phonons' mean energy is 53 meV, and so the Huang–Rhys factor is 22. That makes the band 0.58 eV wide at half its height in the cold, and 0.66 eV at 300 K. The two states' parabolas cross 0.99 eV up, which is the classical barrier to capture without light. Any error in HSE06's gap passes into these energies. Stiff modes rule the phonons' mean energy, and far softer ones the atoms' motion, so that Huang–Rhys factor can't be trusted. The hole is taken from its band's edge, though by this method it first traps itself in this crystal, by 1.27 eV, which would lower the zero-phonon line by as much. In our tests in GaN, this method's emission peaks were 0.15 to 0.9 eV too low.", "No run was made at a negative charge, since the search stops where PBEsol shows no level of the defect's own for more electrons, so such a state isn't ruled out.", "O₂ is taken as no richer than at 1000 K and 1 bar, and all else is at 0 K. With the Fermi level less than 0.35 eV above the valence-band top its energy is below zero, so it would form until it had pushed the Fermi level back.", "Only its likeliest places were calculated, so a lower one may have been missed. At a charge of +2, +1 and 0 it has pushed one Ag so far that it may have taken that atom's site, and left that atom as the interstitial. The two may then cost less apart. Only the nearest neighbours are listed, so longer bonds may be left out. HSE06 often makes so wide a gap too narrow, by a few tenths of an eV or, in the widest, by over 2 eV, so levels may lie further from one edge or both than is given, and one just inside the true gap may be missed. The edges' error also passes into the formation energies of charged states, and of those with a shallow or localised carrier."]}, "run_times": {"this_property": ["Our DFT code, r²SCAN single point, 5 runs: from 60 s (56 atoms, 12 k-points) to 5.0 min (113 atoms, 1 k-point, spin-polarised, charged cell) on 4 vCPUs, summing to 11 min.", "Our DFT code, HSE06 single point with band energies (56 atoms, 8 k-points, bands at 1 k-point): 4.8 min on 32 vCPUs (AMD EPYC).", "Our DFT code, r²SCAN single point with band energies (56 atoms, 45 k-points, bands at 4 k-points): 41 s on 16 vCPUs (AMD EPYC).", "Our DFT code, r²SCAN DFPT Γ-point phonons, permittivity and Born charges with their ground state (56 atoms, 12 k-points, further k-points of its own for the field's response): 6.8 min on 16 vCPUs (AMD EPYC).", "pydefect, finite-size charge corrections, 9 runs: 2 to 3 s each on 4 vCPUs, summing to 23 s.", "Its runs, timed or not, include those on the perfect crystal, and any on an element, but not those behind its hull of competing phases."]}}